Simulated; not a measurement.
{"formula": "Zr2RuAl3", "space_group": "P6_3/mmc", "property": "orbital make-up of the electronic states", "method": {"name": "r²SCAN, with Löwdin's projections of the states", "program": "our DFT code", "known_error": "In our tests on 61 crystals, our DFT code and VASP agreed within 0.05 eV on a centre and 1 point on a share nine times in ten, but another choice of orbitals often changes a share by 10 to 60% of itself, and typically moves a centre by 0.1 eV, or by 0.3 for an early metal's d and 0.7 for a metal's p."}, "notes": ["Our DFT code projects the states on free atoms' orbitals, made orthogonal by Löwdin's method, and our own script averages over energy, so counts and shares are approximate.", "A shell's centre is the mean energy of the middle 80% of its filled states, over all its element's atoms, and its marks are the means around their 10% and 90% points. Its count includes its share of the bonds, so a formally empty shell has one too.", "Energies are from the Fermi level, and states are counted down to −12 eV, or −17 for Zr 4d and Al 3p. A shell may have gaps between its marks, so its centre is a mean and needn't be a level. Weight in a distant band can pull a mark far out, and the centre too.", "Densities of states are of both spins, and are converged to about 5%, except beside narrow peaks and in dips. Those at the Fermi level are averaged over about 0.1 eV, so beside a steep edge they take in its tail.", "The rest of the states lies in shells that aren't named, such as most elements' outer s, or in no orbital, as between the atoms. Most metals' empty p shells aren't projected on, so their neighbours' counts and shares take in part of that weight."], "caution": "The crystal's structure or ground state is in some doubt; see the notes after the results.", "structure": {"cell": {"a": 5.289, "c": 8.471}, "sites": [["Zr", "4f", "1/3", "2/3", 0.0565], ["Ru", "2a", 0, 0, 0], ["Al", "6h", 0.8341, 0.6682, 0.25]], "relaxed_in": "r²SCAN", "starting_structure": "a calculated one, made by putting other elements into a structure from the Materials Project or the Crystallography Open Database and relaxing it with the learned potential PET-OMat"}, "values": {"filled_shells": {"Zr 4d": {"electrons_per_atom": 3.0, "centre_eV": -1.86, "lower_mark_eV": -4.8, "upper_mark_eV": -0.3}, "Ru 4d": {"electrons_per_atom": 7.4, "centre_eV": -2.5, "lower_mark_eV": -4.2, "upper_mark_eV": -1.1}, "Al 3p": {"electrons_per_atom": 2.3, "centre_eV": -3.32, "lower_mark_eV": -7.0, "upper_mark_eV": -0.9}}, "states_at_the_fermi_level_per_eV_per_atom": 0.58, "mean_states_per_eV_per_atom_in_ranges_from_the_fermi_level": {"−1.5 to 0 eV": 0.68, "−0.3 to 0 eV": 0.56, "0 to 0.3 eV": 0.96, "0 to 1.5 eV": 0.61}, "shares_at_the_fermi_level_percent": {"Zr 4d": 56, "Ru 4d": 22, "Al 3p": 15, "the rest": 8}, "states_at_the_fermi_level_per_eV_per_atom_of_its_element": {"Zr 4d": 0.97, "Ru 4d": 0.76, "Al 3p": 0.17}}, "ground_state": {"method": "r²SCAN", "program": "our DFT code", "energy_above_hull_meV_per_atom": 3, "magnetic_order": "ferromagnetic"}, "notes_on_the_results": {"notes": ["Within 1.5 eV of the Fermi level the density of states, per eV and atom and averaged over about 0.1 eV, is highest (1.06) at +0.25 eV. It stays above half of that from −0.03 to +0.72 eV. Within 1.5 eV of the Fermi level it is lowest (0.40) at +1.25 eV.", "The remaining notes are on the crystal's structure and ground state.", "DFT often gives a metal weak moments that the real one lacks, so this one's may not be real."]}, "run_times": {"this_property": ["Our DFT code, r²SCAN single point with density of states (12 atoms, 320 k-points, 1,568-point k-mesh for the density of states, spin-polarised): 26 s on 16 vCPUs (AMD EPYC)."]}}